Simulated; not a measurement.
{"formula": "Y5SnS4", "space_group": "I4/m", "property": "Bader charges", "method": {"name": "r²SCAN, with Bader's analysis of the density", "program": "our DFT code", "known_error": "In our tests on over 100 crystals, our DFT code's and VASP's mean charges of an element differed by 0.01 e in the median, and by about 0.3 e at most, in perchlorates, where our DFT code's match a calculation with all the electrons."}, "notes": ["Sites are numbered by element in the order of the structure's list, and are given only where an element's atoms differ by 0.05 e or more.", "A Bader charge is not an oxidation state: in a salt it's usually smaller, and in an alloy it also counts how the atoms share the space.", "Our own script averages the atoms' charges, and gives any maximum of the density on a bond between two like atoms of a non-metal or metalloid to those atoms.", "Electrons between the atoms, as in an electride, count as an atom's unless the density has a maximum there.", "The values leave out spin–orbit coupling."], "structure": {"cell": {"a": 8.984, "c": 5.707}, "sites": [["Y", "2a", 0, 0, 0], ["Y", "8h", 0.1899, 0.396, 0], ["Sn", "2b", 0, 0, 0.5], ["S", "8h", 0.1033, 0.6985, 0]], "relaxed_in": "r²SCAN", "starting_structure": "a calculated one from the Alexandria database"}, "values": {"mean_charges_e": {"Y": 1.74, "Sn": -2.02, "S": -1.67}, "charges_of_unlike_sites_e": {"Y1": 1.68, "Y2": 1.75}, "mean_basin_volumes_Å3": {"Y": 15.8, "Sn": 37.7, "S": 28.4}}, "ground_state": {"method": "r²SCAN", "program": "our DFT code", "energy_above_hull_meV_per_atom": 49, "magnetic_order": "none"}, "run_times": {"this_property": ["Our DFT code, r²SCAN single point with Bader charges (10 atoms, 384 k-points): 29 s on 4 vCPUs (Intel Xeon)."]}}